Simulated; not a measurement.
{"formula": "ZnSc2S4", "space_group": "Fd-3m", "property": "point defect", "of": {"defect": "N on S's site"}, "method": {"name": "HSE06 supercell at one k-point, with the atoms held where r²SCAN left them after a search in PBEsol, and corrected for its size", "program": "VASP 6.6.1, with our DFT code for the band gap and the permittivities, and pydefect 0.10.1 for the correction", "known_error": "Only two deep acceptors' levels were checked, which were 0.06 and 0.13 eV deeper than measured."}, "notes": ["Charges from +1 to −1 were calculated, in a supercell of 56 atoms whose images lie 10.5 Å apart. There, at one mean-value k-point, away from Γ, VASP relaxed ten defect structures with PBEsol, and then, with r²SCAN, the best at each charge that the defect held. A relaxation stops, often at its first step in the second functional, once it is predicted to gain under 4 meV more in the first or 8 meV in the second, and that gain is counted. One that runs out of steps may have up to 50 meV left. The size correction (after Kumagai and Oba) uses a static permittivity of 15.4.", "Only the nearest neighbours are listed, so longer bonds may be left out."], "caution": "The crystal's structure or ground state is in some doubt; see the notes after the results.", "structure": {"origin_choice": 2, "cell": {"a": 10.491}, "sites": [["Zn", "8a", 0.125, 0.125, 0.125], ["Sc", "16d", 0.5, 0.5, 0.5], ["S", "32e", 0.2545, 0.2545, 0.2545]], "relaxed_in": "r²SCAN", "starting_structure": "a calculated one from the Materials Project"}, "values": {"host_band_gap_eV": 1.57, "stable_charges": [1, -1], "transition_levels": [{"charges": "+1/-1", "above_valence_band_eV": 0.38, "below_conduction_band_eV": 1.19}]}, "ground_state": {"method": "r²SCAN", "program": "our DFT code", "energy_above_hull_meV_per_atom": 3, "magnetic_order": "none"}, "notes_on_the_results": {"notes": ["VASP then ran HSE06 on two of the defect's structures and on the perfect cell, with the atoms held. Those are the states that were stable in r²SCAN or might become so, and the hybrid hasn't tested any other charge. The valence-band top is the perfect cell's highest level, moved by r²SCAN's step from its k-point to the true top, and the gap of 1.6 eV is HSE06's by our DFT code.", "As the Fermi level rises through the gap, the defect's charge goes from +1 to −1. (+1/−1) lies 0.38 eV above the valence-band top and 1.19 eV below the conduction-band bottom. It takes more than one electron at once (negative U), and there the charge 0 lies 0.33 eV higher by a hydrogen-like estimate.", "Counting from the valence-band top, the study from r²SCAN's energies, in the same gap, has (+1/−1) at 0.23 eV.", "At a charge of −1, it has 1 Zn at 2.04 Å and 3 Sc at 2.12 Å, where S had 1 Zn at 2.35 Å and 3 Sc at 2.58 Å, and lies 0.3 Å off the site. At a charge of +1, it has 1 S at 1.81 Å and 3 Sc at 2.10 to 2.28 Å, where S had 1 Zn at 2.35 Å and 3 Sc at 2.58 Å (of which 1 Zn is now 4.37 Å away), and lies 1.4 Å off the site, and 2 Zn atoms have moved 0.6 to 0.7 Å away from the defect's site.", "The remaining notes are on the crystal's structure and ground state.", "Learned potentials relaxed some other structures of this formula and put them higher, and DFT didn't calculate them, so one may still be lower.", "At its size, the gap in r²SCAN is typically 20 to 40% too narrow, by our tests, and can be under half the real one."]}, "run_times": {"this_property": ["Our DFT code, r²SCAN single point (14 atoms, 3×3×3 k-mesh): 7 s on 4 vCPUs (AMD EPYC).", "Our DFT code, HSE06 single point (14 atoms, 4×4×4 k-mesh): 33 s on 16 vCPUs (AMD EPYC).", "Our DFT code, r²SCAN single point with band energies (14 atoms, 4×4×4 k-mesh, bands at 4 k-points): 10 s on 4 vCPUs (AMD EPYC).", "Our DFT code, r²SCAN DFPT Γ-point phonons, permittivity and Born charges with their ground state (14 atoms, 5×5×5 k-mesh, further k-points of its own for the field's response): 49 s on 16 vCPUs (AMD EPYC).", "pydefect, finite-size charge corrections, 13 runs: 2 to 3 s each on 4 vCPUs, summing to 31 s.", "Its runs, timed or not, include those on the perfect crystal, and the semilocal search for the defect's structures."]}}